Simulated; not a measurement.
{"formula": "SrCuSb", "space_group": "P6_3/mmc", "property": "point defect", "of": {"defect": "Sr on Cu's site"}, "method": {"name": "HSE06 supercell at one k-point, with the atoms held where r²SCAN+rVV10 left them after a search in PBEsol, and corrected for its size", "program": "VASP 6.6.1, with our DFT code for the band gap and the permittivities, and pydefect 0.10.1 for the correction", "known_error": "This sort of defect wasn't checked systematically, but donors' levels deeper than 0.1 eV were 0.3 eV from measured ones on average, and anion vacancies' 0.5 eV; those tests had no host whose gap r²SCAN closes."}, "notes": ["Only the nearest neighbours are listed, so longer bonds may be left out.", "A shallow level's depth isn't the hybrid's own, since the model takes its mass and permittivity from the study in r²SCAN."], "caution": "Some of these results are doubtful; see the notes after them.", "values": {"host_band_gap_eV": 0.4, "stable_charges": [1, 0], "transition_levels": [{"charges": "+1/0", "above_valence_band_eV": 0.37, "below_conduction_band_eV": 0.03, "kind": "shallow donor"}]}, "structure": {"cell": {"a": 4.494, "c": 8.806}, "sites": [["Sr", "2a", 0, 0, 0], ["Cu", "2c", "1/3", "2/3", 0.25], ["Sb", "2d", "1/3", "2/3", 0.75]], "relaxed_in": "r²SCAN+rVV10", "starting_structure": "a calculated one from the Materials Project"}, "ground_state": {"method": "r²SCAN+rVV10", "program": "our DFT code", "energy_above_hull_meV_per_atom": 0, "magnetic_order": "none"}, "notes_on_the_results": {"notes": ["Charges from +1 to −1 were calculated, in a supercell of 48 atoms whose images lie 11.8 Å apart. There, at one mean-value k-point, away from Γ, VASP relaxed eleven defect structures with PBEsol, and then, with r²SCAN+rVV10, the best at each charge that the defect held. A relaxation stops, often at its first step in the second functional, once it is predicted to gain under 4 meV more in the first or 8 meV in the second, and that gain is counted. One that runs out of steps may have up to 50 meV left. The size correction (after Kumagai and Oba) uses a static permittivity of 16.2 to 18.4 by axis. That permittivity may not be converged.", "VASP then ran HSE06 on two of the defect's structures and on the perfect cell, with the atoms held. Those are the states that were stable in r²SCAN or might become so, and the hybrid hasn't tested any other charge. The valence-band top is the perfect cell's highest level, moved by r²SCAN's step from its k-point to the true top, and the gap of 0.4 eV is HSE06's by our DFT code. Spin–orbit coupling is left out, and may narrow that gap by up to a few tenths of an eV.", "As the Fermi level rises through the gap, the defect's charge goes from +1 to 0. (+1/0) is shallow: no deeper state of its electron was found, and a hydrogen-like model with a calculated band mass of 0.75 free-electron masses binds it by roughly 0.033 eV. No negative state was found to be stable in the gap.", "Counting from the valence-band top, the study from r²SCAN+rVV10's energies, in the same gap, has (+1/0) shallow, about 0.033 eV from the conduction-band bottom by a hydrogen-like model.", "At a charge of +1, it has 4 Sb at 2.98 to 3.25 Å and 3 Sr at 3.23 to 3.26 Å, where Cu had 3 Sb at 2.59 Å and 3 Sr at 3.40 Å, and lies 1.0 Å off the site.", "In HSE06 some of the charge is in a band at a charge of 0, so that state is left out.", "At a charge of −1 the extra electrons spread widely from each of the search's usual starting structures that settled in PBEsol, whose conduction band lies too low. So four distorted starting structures were relaxed again at a k-point where that band lies 0.11 eV higher. None gave a settled structure with those electrons localised in the gap. A DX centre isn't ruled out.", "These further numbers aren't settled. A state at a charge of 0 isn't counted, since some of the charge is in a band. If it is counted, then by HSE06's own states, at +1 and 0, (+1/0) lies 0.06 eV below the conduction-band bottom. The energy of so spread an electron depends on the cell. At its one k-point, the perfect crystal's lowest empty level lies 0.23 eV above the conduction-band bottom, and the electron gains up to 0.11 eV by exchange with itself.", "In r²SCAN+rVV10 the crystal's bands meet or nearly do, so its step to the valence-band top is rough.", "The remaining notes are on the crystal's structure and ground state.", "In r²SCAN+rVV10, a gap as narrow as this crystal's is often half the real one, or less.", "Spin–orbit coupling takes the ground state's density of states at the Fermi level from 0.00 to 0.09 per eV per atom."]}, "run_times": {"this_property": ["Our DFT code, r²SCAN single point, 2 runs (6 atoms): 6 s (75 k-points) and 8 s (405 k-points) on 4 vCPUs (AMD EPYC).", "Our DFT code, r²SCAN single point with band energies, 4 runs (6 atoms, 196 k-points): from 8 s (bands at 12 k-points) to 12 s (bands at 77 k-points) on 4 vCPUs (AMD EPYC), summing to 36 s.", "Our DFT code, HSE06 single point with band energies, 2 runs (6 atoms, 108 k-points): 23 s (bands at 1 k-point) and 45 s (bands at 3 k-points) on 16 vCPUs (AMD EPYC).", "Our DFT code, r²SCAN DFPT Γ-point phonons, permittivity and Born charges with their ground state (6 atoms, 405 k-points, 1,372-point k-mesh for the density and further k-points of its own for the field's response): 2.2 min on 16 vCPUs (AMD EPYC).", "pydefect, finite-size charge corrections, 10 runs: 2 to 3 s each on 4 vCPUs (AMD EPYC), summing to 22 s.", "Its runs, timed or not, include those on the perfect crystal, and the semilocal search for the defect's structures."]}}